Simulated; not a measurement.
{"formula": "Cu9SbAs2S12", "space_group": "I-42m", "property": "band gap", "method": {"name": "HSE06, without phonons or spin–orbit coupling, but for the values that name the coupling", "program": "dft", "known_error": "In our tests on 80 compounds of Cu or Ag, HSE06 missed the measured gap by 0.35 eV on average, and was usually too narrow."}, "notes": ["Whether the gap is direct is left open, since the calculated cell is nearly 3 copies of a smaller one, whose bands it folds together.", "The change that spin–orbit coupling makes to the gap is from HSE06 made self-consistent with it.", "The remaining notes are on the crystal's structure and ground state.", "r²SCAN puts Cu's and Ag's filled d levels too high, so such a compound's gap is typically 0.6 to 1.1 eV too narrow, and can close."], "structure": {"cell": {"a": 5.295, "c": 31.734}, "sites": [["Cu", "2a", 0, 0, 0], ["Cu", "4d", 0, 0.5, 0.25], ["Cu", "4e", 0, 0, 0.3316], ["Cu", "8h", 0, 0.5, 0.0864], ["Sb", "2b", 0, 0, 0.5], ["As", "4e", 0, 0, 0.1679], ["S", "8i", 0.2394, 0.2394, 0.0452], ["S", "8i", 0.2461, 0.2461, 0.2094], ["S", "8i", 0.2514, 0.2514, 0.3732]], "relaxed_in": "r²SCAN", "starting_structure": "a calculated one from the Materials Project"}, "values": {"band_gap_eV": 0.63, "gap_type": null, "least_direct_gap_eV": null, "band_gap_with_spin_orbit_eV": 0.62}, "ground_state": {"method": "r²SCAN", "program": "dft", "energy_above_hull_meV_per_atom": 22, "band_gap_eV": 0.0, "band_gap_with_spin_orbit_eV": 0.0, "magnetic_order": "none"}, "notes_on_the_results": {"notes": ["The structure was relaxed as a metal's, since r²SCAN leaves it no gap."]}, "run_times": {"this_property": ["HSE06 single point with band energies, 4 runs (24 atoms): from 76 s (25 k-points, bands at 3 k-points) to 2.0 min (49 k-points, bands at 3 k-points) on 16 vCPUs (AMD EPYC), summing to 6.4 min.", "HSE06 single point, 2 runs (24 atoms): 83 s (25 k-points) and 3.5 min (49 k-points) on 16 vCPUs (AMD EPYC).", "HSE06+SOC single point with band energies, 2 runs (24 atoms, 25 k-points): 14 min (bands at 1 k-point) and 20 min (bands at 3 k-points) on 8 vCPUs (AMD EPYC).", "Together these used 7.5 vCPU-hours."]}}